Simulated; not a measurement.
{"formula": "Na5H29I2O24", "space_group": "P-1", "property": "surface energy and band edges", "of": {"face": "(0 1 -1)", "terminations": ["H, with H at 0.13 Å, H at 0.51 Å, H2O (out of H3O) at 0.85 Å, O at 1.00 Å, NaH2O (out of NaH2O2) at 1.32 Å, O at 1.68 Å, H2O (out of H3O) at 1.84 Å and O at 2.26 Å beneath it as cut", "H, with H (out of H3O) at 0.38 Å, O (out of NaH2O2) at 0.76 Å, H (out of H3O) at 1.33 Å, O at 1.75 Å and O at 2.25 Å beneath it as cut"]}, "method": {"name": "r²SCAN+rVV10 on a slab", "program": "dft"}, "notes": ["The cut isn't flat, but goes round some atoms.", "The slab's two sides differ, so its energy and stress are their means, and any pair of numbers is in the order of the terminations.", "The slab is bare and stoichiometric. A learned potential (PET-OMat) chose its cut.", "The values leave out spin–orbit coupling.", "The remaining notes are on the crystal's structure and ground state.", "The gap in r²SCAN+rVV10 is typically 20 to 30% too narrow, by our tests."], "caution": "Some of these results are doubtful; see the notes after them.", "structure": {"cell": {"a": 8.915, "b": 8.98, "c": 8.599, "alpha": 122.31, "beta": 97.62, "gamma": 95.81}, "sites": [["Na", "1a", 0, 0, 0], ["Na", "2i", 0.1064, 0.6096, 0.8489], ["Na", "2i", 0.3761, 0.3617, 0.6279], ["H", "1c", 0, 0.5, 0], ["H", "2i", -0.0781, 0.6844, 0.6276], ["H", "2i", 0.0433, 0.8227, 0.2141], ["H", "2i", 0.1634, 0.1737, 0.6748], ["H", "2i", 0.0769, 0.8027, 0.646], ["H", "2i", 0.1595, 0.3569, 0.8569], ["H", "2i", 0.1792, 0.5763, 0.1767], ["H", "2i", 0.2038, 0.933, 0.2544], ["H", "2i", 0.2775, 0.3231, 0.2654], ["H", "2i", 0.2533, 0.0944, 0.9203], ["H", "2i", 0.3017, 0.5278, 0.4208], ["H", "2i", 0.3457, 0.0791, 0.0766], ["H", "2i", 0.3966, 0.7431, 0.8099], ["H", "2i", 0.4295, 0.7112, 0.9696], ["H", "2i", 0.4366, 0.7469, 0.2437], ["I", "2i", 0.4056, 0.9532, 0.616], ["O", "2i", 0.0278, 0.7447, 0.7003], ["O", "2i", 0.1445, 0.2941, 0.7169], ["O", "2i", 0.1142, 0.4708, 0.0634], ["O", "2i", 0.107, 0.8687, 0.1598], ["O", "2i", 0.2128, 0.981, 0.6527], ["O", "2i", 0.256, 0.1208, 0.0464], ["O", "2i", 0.2811, 0.4086, 0.4001], ["O", "2i", 0.3813, 0.0329, 0.437], ["O", "2i", 0.3578, 0.7199, 0.4112], ["O", "2i", 0.3667, 0.6562, 0.8423], ["O", "2i", 0.4799, 0.2178, 0.8027], ["O", "2i", 0.476, 0.914, 0.7935]], "relaxed_in": "r²SCAN+rVV10", "starting_structure": "a calculated one from the Materials Project", "slab": {"atoms": 180, "thickness_A": 23.1, "surface_cell": {"a": 8.49, "b": 8.91, "gamma": 104.0}}}, "values": {"mean_surface_energy_J_per_m2": null, "ionisation_energy_eV": null, "electron_affinity_eV": null}, "ground_state": {"method": "r²SCAN+rVV10", "program": "dft", "energy_above_hull_meV_per_atom": 26, "magnetic_order": "none"}, "notes_on_the_results": {"notes": ["As cut, the slab has an electric field inside, from a polar cut or from charge that passes between its sides, and it wasn't relaxed. Another termination of this face needn't have one. Such a field tilts a slab's levels, and makes its energy depend on its thickness. So its figures are unreliable, and none is given as a value.", "The cut breaks 2.7 Na–O (2.28 to 2.41 Å) bonds per nm², besides 5.4 H–O (1.71 to 1.80 Å) contacts and 6.8 H···O (1.75 to 1.91 Å) hydrogen bonds, for the two new faces together.", "The remaining notes are on the crystal's structure and ground state.", "The crystal's relaxation moved far from the starting structure."], "on_the_method": {"known_error": "None applies, since it gives no value."}}, "run_times": {"this_property": ["The learned potential PET-OMat, first guess at the structure, which DFT may not use (60 atoms): 28 s on 4 vCPUs (AMD EPYC).", "The learned potential PET-OMat, screening and relaxations of candidate slabs, 5 runs: from 5.3 min (at most 128 atoms, 1 face) to 18 min (at most 200 atoms, 5 faces) on 16 vCPUs (AMD EPYC), summing to 51 min.", "r²SCAN+rVV10 relaxation in a fixed cell, 8 runs (4 k-points, cell with vacuum): from 37 s (120 atoms, 11 steps) to 5.2 min (300 atoms, 9 steps) on 16 vCPUs, summing to 20 min.", "r²SCAN+rVV10 single point, 16 runs: from 8 s (60 atoms, 30 k-points) to 11 min (180 atoms, 49 k-points, cell with vacuum) on 16 vCPUs, summing to 29 min.", "r²SCAN+rVV10 single point with band energies, 6 runs: from 13 s (60 atoms, 3×3×3 k-mesh, bands at 1 k-point) to 8.4 min (300 atoms, 6 k-points, bands at 17 k-points, cell with vacuum) on 16 vCPUs (Intel Xeon), summing to 18 min.", "HSE06 single point with band energies (60 atoms, 3×3×3 k-mesh, bands at 1 k-point): 32 s on 32 vCPUs (AMD EPYC).", "HSE06 single point (180 atoms, 2 k-points, cell with vacuum): 2.6 min on 16 vCPUs (Intel Xeon).", "Together these used 32 vCPU-hours.", "These runs were for 5 cuts of its faces together."]}}